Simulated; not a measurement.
{"formula": "Yb6Cl13", "space_group": "C2/c", "property": "band gap", "method": {"name": "HSE06, without phonons or spin–orbit coupling", "program": "dft", "known_error": "In our tests HSE06 gave no result for about one crystal in 500."}, "notes": ["The remaining notes are on the crystal's structure and ground state.", "r²SCAN binds trivalent Yb too weakly, by about 0.6 eV for each Yb atom beyond its usual error, and divalent YbCl₂ by 0.4, in our tests against measurement.", "r²SCAN can give a metal moments that are too large, or that the real one lacks, and can choose the wrong order."], "caution": "The crystal's structure or ground state is in some doubt; see the notes after the results.", "structure": {"cell": {"a": 41.306, "b": 6.499, "c": 6.957, "beta": 98.49}, "sites": [["Yb", "8f", 0.0394, 0.2319, 0.4883], ["Yb", "8f", 0.121, 0.2259, 0.1534], ["Yb", "8f", 0.2044, 0.2254, 0.6207], ["Cl", "4e", 0, 0.9364, 0.25], ["Cl", "8f", 0.0336, 0.3818, 0.1224], ["Cl", "8f", 0.0802, 0.0611, 0.8196], ["Cl", "8f", 0.1044, 0.4044, 0.4826], ["Cl", "8f", 0.1618, 0.0556, 0.899], ["Cl", "8f", 0.1795, 0.4324, 0.2816], ["Cl", "8f", 0.2427, 0.0186, 0.3834]], "relaxed_in": "r²SCAN", "starting_structure": "a calculated one from the Materials Project"}, "values": {"band_gap_eV": null}, "ground_state": {"method": "r²SCAN", "program": "dft", "energy_above_hull_meV_per_atom": 0, "band_gap_eV": 0.0, "band_gap_with_spin_orbit_eV": 0.0, "magnetic_order": "ferromagnetic", "kind_of_order_is_decided_in_this_method": false}, "notes_on_the_results": {"notes": ["HSE06 gave no result. The electrons did not reach self-consistency.", "The remaining notes are on the crystal's structure and ground state.", "The crystal's relaxation began in space group P-1 with 38 atoms in the primitive cell, and ended within 0.03 Å of the higher symmetry of space group C2/c.", "The magnetic order is undecided, since the lowest states are too close to rank with confidence.", "The ground state's Fermi level lies less than 0.1 eV below a gap of about 2.2 eV, with 2 holes between them for every 38 atoms. r²SCAN puts ytterbium's filled 4f states too high, which often closes a gap, and then makes its magnetic order unreliable. In that functional the crystal's electrons nearly fill whole bands, so the real one may well be a semiconductor.", "Spin–orbit coupling takes the ground state's density of states at the Fermi level from 1.08 to 3.37 per eV per atom. So large a change may come from a sharp peak, and is then unreliable.", "Spin–orbit coupling takes the ground state's largest spin moment from 0.17 to 0.08 μB.", "Its moment on Yb probably comes from its 4f states lying too high, since divalent Yb has none."]}, "run_times": {"this_property": ["HSE06 single point with band energies, with its SCF unconverged, 2 runs (38 atoms, 9 k-points, bands at 3 k-points, spin-polarised): 4.3 to 14 min each on 32 vCPUs (Intel Xeon)."]}}